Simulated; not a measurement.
{"formula": "Bi6SeO12", "space_group": "R-3", "property": "lattice thermal conductivity", "of": {"temperature_K": 600}, "method": {"name": "the phonons' Boltzmann equation with three-phonon, four-phonon and isotope scattering, and wave-like tunnelling between branches, on forces from r²SCAN", "program": "The DFT code, phono3py 4.13 and FourPhonon 1.3, with our own scripts for the force constants", "known_error": "In our tests near 300 K, some in PBEsol, crystals that were too anharmonic for this method or had imaginary modes came out at 0.3 to 4 times the measured value."}, "notes": ["The crystal is taken as perfectly ordered, and any mixing of its elements on one kind of site, as in a solid solution, would usually lower the conductivity, and greatly if their masses differ widely.", "An element's sites are numbered in the order in which the structure lists them.", "Wavevectors q are in the reciprocal axes of the conventional cell.", "The vibrations are calculated without spin–orbit coupling, which can shift them with such heavy atoms.", "The remaining notes are on the crystal's structure and ground state.", "With spin–orbit coupling a gap in r²SCAN is usually too narrow, so it needn't be nearer the real one than the gap without."], "caution": "Some of these results are doubtful; see the notes after them.", "structure": {"cell": {"a": 10.412, "c": 9.186}, "sites": [["Bi", "18f", 0.0471, 0.2372, 0.6597], ["Se", "3a", 0, 0, 0], ["O", "18f", 0.0363, 0.161, 0.8894], ["O", "18f", 0.0399, 0.203, 0.3922]], "relaxed_in": "r²SCAN", "starting_structure": "a calculated one from the Alexandria database"}, "values": {"conductivity_W_per_m_K": null}, "ground_state": {"method": "r²SCAN", "program": "dft", "energy_above_hull_meV_per_atom": 103, "magnetic_order": "none"}, "notes_on_the_results": {"notes": ["The conductivity isn't settled, since at 600 K the calculated widths of its phonons are on average 10.8% of their frequencies, and we trust this perturbation theory only up to 8%. The fitted force constants give no imaginary phonon.", "The solution itself came to 1.17 W/(m K), as a mean over directions. That and the figures below may be far off, and count as no values. In our tests, crystals that were too anharmonic mostly came out at 0.4 to 0.9 times their measured conductivities, but CuI at 4 times. The force constants were fitted to the forces in 74 randomly displaced supercells, with Born charges found by perturbation theory with r²SCAN.", "By direction, the solution came to 0.98 W/(m K) in the plane of a and b, and 1.53 along c.", "The heat capacity is 2.61 MJ/(m³ K). In displacements as large as classical thermal motion's, the cubic forces are 23% of the harmonic ones. The strongest bonds set that figure, which says little of a loosely held atom. Over all the modes, most of which carry little heat, the phonons' widths are on average 10.8% of their frequencies. Four-phonon collisions make 22% of the scattering of those that carry the heat.", "Half of the heat is carried by phonons below 38 cm⁻¹, and nine tenths below 242, in a spectrum that reaches 664. Half is carried by free paths of over 4.8 nm, in modes that hold 1.0% of the heat capacity. Half is carried by phonons that are faster than 1.9 km/s, and half by those that live longer than 2.3 ps. These medians follow whichever modes still carry the heat, so more scattering can raise them.", "By frequency, in steps of 50 cm⁻¹ from zero, the shares of the heat are 66, 16, 5, 2, 2, 2, 2 and 1%, with 4% above 400. By branch, counted from the lowest at each wavevector, the first 6 carry 26, 24, 18, 5, 2 and 1%, and the other 51 together 24%.", "These are the 8 modes with the largest shares of the heat on this mesh of 375 wavevectors, each with its number of equivalent wavevectors, its frequency, speed and lifetime, and their joint share: branch 2 at q = (1/5, 0, 0), ×6, 13 cm⁻¹, 2.1 km/s, 18 ps, 6.2%; branch 1 at q = (1/5, 0, 0), ×6, 9 cm⁻¹, 2.0 km/s, 20 ps, 6.0%; branch 3 at q = (1/5, 0, 0), ×6, 23 cm⁻¹, 2.9 km/s, 5.8 ps, 3.6%; branch 3 at q = (0, 1/5, 1/5), ×6, 39 cm⁻¹, 4.2 km/s, 2.1 ps, 2.4%; branch 1 at q = (0, 1/5, 1/5), ×6, 17 cm⁻¹, 2.2 km/s, 7.5 ps, 2.3%; branch 2 at q = (1/5, 1/5, 0), ×6, 24 cm⁻¹, 2.2 km/s, 7.7 ps, 2.1%; branch 3 at q = (1/5, 0, 1/5), ×6, 40 cm⁻¹, 3.8 km/s, 2.0 ps, 1.9%; branch 1 at q = (1/5, 0, 1/5), ×6, 11 cm⁻¹, 1.8 km/s, 8.9 ps, 1.8%. The modes nearest Γ also stand for the longer waves that the mesh misses, so their shares, and those of the lowest frequencies, depend on the mesh. The four-phonon rates are sampled at random, so the lifetime and share of a mode that is scattered mostly that way can be far off.", "It would be 14% higher without four-phonon scattering, the same with one isotope of each element, and the same by relaxation times. Tunnelling between modes gives 53% of it, or 0.62 W/(m K), which is left out of the shares of the heat above. Our own correction for the longest sound waves, which phono3py's mesh samples poorly, gives 6% of the conductivity. In grains of 100 nm, whose walls scatter every phonon, it is 1.11 W/(m K), or 95% as much. That includes 0.62 W/(m K) of tunnelling, which was calculated again with the walls' scattering added to the modes' widths. Of the heat in those grains, tunnelling aside, half is carried below 39 cm⁻¹ and nine tenths below 265, and the lowest three branches carry 64%. With tunnelling, the conductivity within such a grain is 0.93 W/(m K) along a, 0.93 along b and 1.47 along c. Tunnelling isn't calculated again for the mean values without four-phonon scattering and with one isotope of each element, but is held at 0.62 W/(m K).", "By the fitted force constants, the lowest optical mode at Γ is 69 cm⁻¹, moving the atoms mostly perpendicular to c, with 97% of its kinetic energy on Bi; and the lowest mode of the waves that double the cell, at q = (1/2, 0, 1/2), is 32 cm⁻¹, moving the atoms mostly perpendicular to c, with 60% of its kinetic energy on Bi, 27% on O (24% on O1) and 13% on Se. Under 40 cm⁻¹ the fit can be off by tens of cm⁻¹, and can hide a weak instability. A mode can be low because its atoms are heavy, so these shares needn't show which atom is held most loosely.", "At 600 K its phonons are strongly damped. Heat then also shifts their frequencies, which is left out, and can change the value by a third or more.", "A separate calculation of its harmonic spectrum, by frozen waves, found no imaginary mode at its own wavevectors.", "The remaining notes are on the crystal's structure and ground state.", "Without spin–orbit coupling, a wide gap in r²SCAN of an oxide of Bi is typically within about 10% of the measured edge of absorption."]}, "run_times": {"this_property": ["Drawing of randomly displaced supercells: 2 s on 4 vCPUs (Intel Xeon).", "r²SCAN single point, 64 runs: from 11 s (95 atoms, 2 k-points) to 32 s (95 atoms, 2×2×2 k-mesh) on 16 vCPUs (AMD EPYC), summing to 18 min.", "r²SCAN single point, 14 runs (57 atoms, 4 k-points): 18 to 28 s each on 4 vCPUs (AMD EPYC), summing to 5.6 min.", "r²SCAN DFPT permittivity and Born charges with their ground state (19 atoms, 4×4×4 k-mesh, further k-points of its own for the field's response): 16 s on 16 vCPUs (AMD EPYC).", "phono3py and FourPhonon, phonon Boltzmann transport with three-phonon scattering and randomly sampled four-phonon processes, after a fit of force constants to given forces (19 atoms, 375 three-phonon q-points): 3.4 min on 16 vCPUs (Intel Xeon).", "Together these used 6.2 vCPU-hours."]}}